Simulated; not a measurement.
{"formula": "La2SiO5", "space_group": "C2/c", "property": "point defect", "of": {"defect": "Al on Si's site"}, "method": {"name": "HSE06 supercell at one k-point, with the atoms held where r²SCAN left them after a search in PBEsol, and corrected for its size", "program": "VASP 6.6.1, with our DFT code for the band gap and the permittivities, and pydefect 0.10.1 for the correction", "known_error": "Only two deep acceptors' levels were checked, which were 0.06 and 0.13 eV deeper than measured; it binds localised holes less deeply than our study in r²SCAN, by up to 2 eV in the widest gaps."}, "notes": ["Charges from +1 to −1 were calculated, in a supercell of 96 atoms whose images lie 11.1 Å apart. There, at one mean-value k-point, away from Γ, VASP relaxed ten defect structures with PBEsol, and then, with r²SCAN, the best at each charge that the defect held. A relaxation stops, often at its first step in the second functional, once it is predicted to gain under 4 meV more in the first or 8 meV in the second, and that gain is counted. One that runs out of steps may have up to 50 meV left. The size correction (after Kumagai and Oba) uses a static permittivity of 13 to 22 by axis.", "This Al has no valence electron left to give once the defect's charge is −1, so at +1 the further holes are on the host's atoms. Only the nearest neighbours are listed, so longer bonds may be left out.", "The remaining notes are on the crystal's structure and ground state.", "The gap in r²SCAN is typically 20 to 30% too narrow, by our tests."], "caution": "Some of these results are doubtful; see the notes after them.", "structure": {"cell": {"a": 14.846, "b": 7.052, "c": 11.072, "beta": 121.6}, "sites": [["La", "8f", 0.0369, 0.2495, 0.4628], ["La", "8f", 0.1461, 0.1235, 0.8313], ["Si", "8f", 0.1787, 0.4153, 0.3126], ["O", "8f", 0.0167, 0.0891, 0.8947], ["O", "8f", 0.0964, 0.5143, 0.1589], ["O", "8f", 0.118, 0.2203, 0.3124], ["O", "8f", 0.1913, 0.4448, 0.9386], ["O", "8f", 0.2067, 0.13, 0.6649]], "relaxed_in": "r²SCAN", "starting_structure": "a calculated one from the Alexandria database"}, "values": {"host_band_gap_eV": 6.28, "stable_charges": [1, -1], "further_charges_may_be_stable": true, "transition_levels": [{"charges": "+1/-1", "above_valence_band_eV": 0.71, "below_conduction_band_eV": 5.57}]}, "ground_state": {"method": "r²SCAN", "program": "our DFT code", "energy_above_hull_meV_per_atom": 23, "magnetic_order": "none"}, "notes_on_the_results": {"notes": ["VASP then ran HSE06 on four of the defect's structures and on the perfect cell, with the atoms held. Those are the states that were stable in r²SCAN or might become so, and the hybrid hasn't tested any other charge. The valence-band top is the perfect cell's highest level, moved by r²SCAN's step from its k-point to the true top, and the gap of 6.3 eV is HSE06's by our DFT code.", "As the Fermi level rises through the gap, the defect's charge goes from +1 to −1. (+1/−1) lies 0.71 eV above the valence-band top and 5.57 eV below the conduction-band bottom. It takes more than one electron at once, but there the charge 0 lies 0.04 eV higher, so near that a negative U isn't shown.", "Counting from the valence-band top, the study from r²SCAN's energies, in the same gap, has (+1/0) unsettled at 0.13 eV; (0/−1) at 1.17 eV. That study's energy at a charge of 0 isn't plain r²SCAN's, whose self-interaction tends to spread a carrier. The trapped hole's energy is taken from its orbital, as calculated in the same structure without that carrier.", "At a charge of −1, it has 4 O at 1.74 to 1.77 Å, where Si had 4 O at 1.62 to 1.64 Å. At a charge of +1, it has 4 O at 1.68 to 1.79 Å, where Si had 4 O at 1.62 to 1.64 Å, and lies 0.3 Å off the site, and one O atom has moved 1.1 Å off its site, and two O have formed a bond of 1.54 Å.", "At a charge of +1, HSE06 leaves a force of 0.7 eV/Å, net of any in the perfect cell, on an atom, so that state might gain up to some tenths of an eV by relaxing. With self-interaction taken out, the study in r²SCAN traps a hole 1.17 eV from the valence-band top, at a charge of 0. Methods can differ by half an eV or more on such a carrier, even on one structure.", "Much of the conduction-band bottom lies on La, whose 4f levels r²SCAN misplaces, so the defect's levels are less sure than usual. Not every starting structure settled in the search for a distortion that traps a hole at a charge of −1, so a lower state at a charge of 0 may have been missed.", "HSE06 often makes so wide a gap too narrow, by a few tenths of an eV or, in the widest, by over 2 eV, so levels may lie further from one edge or both than is given, and one just inside the true gap may be missed.", "The remaining notes are on the crystal's structure and ground state.", "The crystal lies 23 meV per atom above another structure of this formula, one from the Materials Project in space group P2_1/c."]}, "run_times": {"this_property": ["Our DFT code, r²SCAN single point (32 atoms, 24 k-points): 18 s on 4 vCPUs (AMD EPYC).", "Our DFT code, HSE06 single point with band energies (32 atoms, 12 k-points, bands at 1 k-point): 3.1 min on 16 vCPUs (AMD EPYC).", "Our DFT code, r²SCAN single point with band energies (32 atoms, 45 k-points, bands at 4 k-points): 12 s on 16 vCPUs (AMD EPYC).", "Our DFT code, r²SCAN DFPT Γ-point phonons, permittivity and Born charges with their ground state (32 atoms, 24 k-points, further k-points of its own for the field's response): 1.7 min on 16 vCPUs (AMD EPYC).", "pydefect, finite-size charge corrections, 19 runs: 2 to 6 s each on 4 vCPUs, summing to 48 s.", "Its runs, timed or not, include those on the perfect crystal, and the semilocal search for the defect's structures."]}}